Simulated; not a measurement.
{"material": "amorphous Sb₂₃Ag₁₅Ge₁₄Te₄₈", "family": "infrared chalcogenide glasses", "design": {"base": "Te", "second": "Sb", "second_percent": 23, "third": "Ge", "third_percent": 14, "fourth": "Ag", "fourth_percent": 15}, "nominal_atomic_percent": {"Ag": 15.0, "Ge": 14.0, "Sb": 23.0, "Te": 48.0}, "method": "One cell of this glass, which learned potentials quenched from the melt and DFT then relaxed. One cell's values scatter about the glass's. The melts were cooled under a load, which was chosen to bring six trial glasses near their measured densities. So fast a quench leaves more disorder than a real glass has, and the composition may really crystallise or unmix. VASP then calculated the cells in r²SCAN+rVV10 at one k-point, without spin. A cell counts as relaxed if no force is over 0.15 eV/Å. A learned potential proposes how the ions follow a strain or a field, and directions in which it slides are pinned. That can leave one cell's modulus a fifth too high. The moduli are Voigt's averages, an upper bound. Neighbours are counted within 0.4 Å of the sum of their covalent radii but not across four-membered rings, and their means are over the atoms. The mean bond length averages each kind of bond's median. The formation energy is from the elements' crystals and molecules, whose runs had their own cutoff and k-meshes, with no correction. The electrons' responses are plain r²SCAN's. The spectrum is of independent electrons on a finer mesh, with the empty bands raised by HSE06's shift. Tauc's line is fitted where α is 100,000 to 400,000 per cm. The index is at 1550 nm, from that spectrum alone. The index leaves out the defects' absorption, below the Tauc gap or under 0.25 eV in r²SCAN. A nearly gapless cell's index can be a fifth from the others'.", "check_against_measurements": {"summary": "Against measurements on chalcogenide films and glasses, this method's mean error, and its root-mean-square error in a change, were: density 3% low and 4% (32 cases, and 1 with no value); Young's modulus 14% low and 20% (32 cases); index 7% high and 11% (18 cases); dielectric constant κ 4% high and 24% (8 cases, and 2 with no value); Tauc gap 22% low and 29% (27 cases). Over amorphous materials of all sorts, they were 1% high and 2% for 50 bond lengths, and 1% high and 13% for 53 coordination numbers. Between like materials the Tauc gap did no better than predicting no change. There were too few cases to judge dielectric constant κ. No formation energy or thermal conductivity was compared.", "properties": {"density": {"bar": "met", "least_change_taken_as_resolved": "10%"}, "Young's modulus": {"bar": "missed, with an error in a change of 20%, against a bar of 13% and 44% for predicting no change", "least_change_taken_as_resolved": "22%"}, "refractive index": {"bar": "missed, with an error in a change of 11%, against a bar of 3.5% and 22% for predicting no change", "least_change_taken_as_resolved": "13%"}, "mean bond length": {"bar": "missed, with an error in a change of 2.7% among films, against a bar of 2% and 22% for predicting no change", "least_change_taken_as_resolved": "4%"}, "mean coordination number": {"bar": "missed, with an error in a change of 13% (15% among films), against a bar of 10% and 69% for predicting no change", "least_change_taken_as_resolved": "17%"}}, "failed": {"Tauc gap, between like materials": "an error in a change of 29%, against a bar of 9% and 24% for predicting no change"}}, "atoms_in_the_cell": {"Ag": 15, "Ge": 14, "Sb": 23, "Te": 48}, "density_g_per_cm3": 6.295, "youngs_modulus_gpa": 33.836, "mean_coordination": 3.5, "mean_bond_length_angstrom": 2.831, "formation_energy_ev_per_atom": 0.018, "bulk_modulus_gpa": 27.915, "shear_modulus_gpa": 13.034, "failures": [], "structure_from_the_learned_potential": {"cubic_cell_side_angstrom": 14.382, "positions_angstrom": {"Ag": [[10.881, 13.942, 4.974], [11.606, 7.874, 3.819], [12.954, 12.868, 3.096], [11.822, 7.854, 7.537], [2.497, 12.286, 4.485], [6.453, 11.019, 6.407], [11.097, 13.51, 13.896], [1.468, 4.326, 2.439], [3.759, 0.451, 3.954], [1.929, 10.752, 13.763], [2.984, 7.669, 2.881], [6.095, 0.418, 2.285], [7.776, 4.607, 3.93], [2.115, 12.873, 7.493], [6.495, 6.539, 11.671]], "Ge": [[2.918, 2.157, 9.942], [5.741, 13.59, 8.747], [13.1, 10.875, 5.988], [3.85, 8.437, 10.115], [12.986, 7.755, 0.593], [8.484, 1.03, 3.1], [9.894, 9.727, 4.237], [1.154, 1.731, 13.395], [4.464, 11.55, 3.004], [12.561, 4.755, 5.49], [12.434, 3.138, 11.266], [4.191, 5.623, 7.685], [13.736, 1.05, 2.732], [9.745, 9.413, 13.717]], "Sb": [[13.102, 9.809, 11.468], [7.362, 10.259, 10.435], [9.665, 2.918, 7.16], [5.027, 3.051, 14.062], [12.03, 0.584, 10.707], [3.894, 8.905, 12.762], [4.755, 12.152, 10.794], [6.179, 0.875, 12.37], [8.666, 3.51, 9.899], [3.012, 0.371, 1.276], [9.842, 9.228, 9.229], [11.27, 11.56, 10.124], [13.751, 13.961, 13.29], [5.81, 7.506, 4.577], [14.205, 1.559, 6.891], [7.758, 3.914, 0.49], [0.921, 6.995, 6.122], [2.492, 6.402, 13.328], [9.176, 0.845, 10.909], [8.56, 11.003, 2.205], [11.499, 4.125, 13.605], [4.222, 12.274, 0.413], [5.664, 2.316, 6.29]], "Te": [[11.277, 4.68, 9.503], [10.459, 6.254, 5.867], [5.397, 9.176, 2.281], [9.936, 3.228, 2.605], [6.672, 8.929, 13.126], [2.8, 10.756, 9.305], [4.532, 13.476, 6.386], [13.415, 6.211, 12.909], [13.428, 10.007, 3.554], [3.021, 3.19, 7.315], [2.052, 9.474, 4.836], [7.143, 4.729, 6.615], [13.923, 6.094, 3.675], [8.081, 8.689, 5.864], [13.884, 2.985, 0.793], [3.162, 5.601, 5.061], [0.687, 12.064, 11.667], [13.842, 9.536, 8.085], [4.364, 9.129, 6.441], [12.001, 2.292, 4.511], [6.798, 12.434, 3.944], [3.443, 0.047, 11.991], [10.568, 11.457, 6.203], [9.439, 11.902, 12.25], [6.816, 13.343, 0.044], [7.504, 6.456, 1.794], [3.715, 5.419, 1.288], [9.566, 1.482, 13.598], [8.781, 5.151, 12.576], [7.994, 12.413, 8.302], [1.215, 8.449, 0.806], [11.619, 0.685, 7.908], [0.826, 12.89, 1.233], [0.036, 13.126, 5.564], [6.225, 7.848, 9.147], [10.336, 13.292, 2.219], [14.123, 4.474, 7.592], [1.44, 2.018, 4.057], [0.679, 3.502, 11.338], [2.135, 6.684, 9.264], [8.394, 0.719, 5.807], [12.315, 10.289, 14.178], [5.914, 1.738, 9.303], [0.976, 0.3, 9.218], [10.629, 7.896, 11.553], [5.434, 2.839, 3.366], [4.553, 4.558, 11.723], [10.352, 7.041, 1.415]]}}, "structure_relaxed_by_dft": {"cubic_cell_side_angstrom": 14.502, "positions_angstrom": {"Ag": [[10.966, 14.098, 4.956], [11.766, 7.981, 3.885], [13.154, 12.973, 3.125], [11.884, 7.899, 7.573], [2.614, 12.331, 4.385], [6.4, 11.161, 6.43], [11.281, 13.663, 13.922], [1.53, 4.369, 2.563], [3.775, 0.346, 3.749], [1.586, 10.558, 13.857], [3.167, 7.7, 2.81], [6.144, 0.775, 2.103], [7.702, 4.507, 4.077], [2.145, 12.961, 7.578], [6.522, 6.622, 11.733]], "Ge": [[2.835, 2.137, 10.013], [5.653, 13.739, 8.866], [13.26, 10.975, 5.991], [3.824, 8.554, 10.203], [12.972, 7.779, 0.611], [8.572, 0.956, 3.12], [9.996, 9.795, 4.293], [1.151, 1.901, 13.609], [4.686, 11.522, 3.038], [12.555, 4.777, 5.519], [12.576, 3.248, 11.349], [4.148, 5.645, 7.803], [13.754, 1.101, 2.627], [9.8, 9.543, 13.759]], "Sb": [[13.199, 9.928, 11.49], [7.397, 10.416, 10.492], [9.623, 2.995, 7.253], [5.104, 3.081, 14.05], [12.151, 0.668, 10.751], [3.815, 8.946, 12.867], [4.84, 12.384, 11.101], [6.208, 0.626, 12.344], [8.842, 3.786, 10.073], [3.32, 14.348, 0.983], [9.871, 9.318, 9.312], [11.328, 11.677, 10.156], [13.954, 14.116, 13.451], [5.975, 7.492, 4.921], [14.35, 1.559, 6.947], [7.848, 3.864, 0.34], [0.904, 7.07, 6.151], [2.47, 6.38, 13.348], [9.305, 1.061, 10.993], [8.742, 11.14, 2.249], [11.606, 4.193, 13.725], [4.654, 11.912, 0.326], [5.652, 2.254, 6.454]], "Te": [[11.441, 4.815, 9.55], [10.473, 6.408, 5.844], [5.652, 9.048, 2.543], [9.886, 3.292, 2.724], [6.62, 8.985, 13.308], [2.924, 10.939, 9.439], [4.494, 13.677, 6.394], [13.436, 6.307, 12.995], [13.51, 10.087, 3.522], [2.996, 3.203, 7.41], [2.145, 9.565, 4.781], [7.144, 4.704, 6.808], [13.993, 6.145, 3.727], [8.255, 8.844, 6.06], [13.951, 3.173, 0.82], [3.179, 5.753, 5.108], [0.708, 12.158, 11.769], [13.862, 9.61, 8.152], [4.365, 9.251, 6.551], [12.062, 2.302, 4.477], [6.969, 12.517, 4.012], [3.352, 0.102, 12.246], [10.735, 11.588, 6.183], [9.545, 12.018, 12.339], [6.97, 13.527, 0.22], [7.529, 6.337, 1.954], [3.705, 5.326, 1.165], [9.66, 1.525, 13.757], [8.86, 5.48, 12.759], [7.921, 12.502, 8.395], [1.183, 8.305, 0.897], [11.739, 0.783, 7.929], [0.852, 12.873, 1.17], [0.123, 13.202, 5.534], [6.24, 7.987, 9.235], [10.534, 13.394, 2.179], [14.221, 4.523, 7.576], [1.425, 1.931, 3.887], [0.712, 3.568, 11.512], [2.106, 6.778, 9.345], [8.462, 0.728, 5.873], [12.474, 10.348, 14.26], [5.995, 1.759, 9.473], [0.947, 0.261, 9.279], [10.726, 7.991, 11.65], [5.311, 2.864, 3.554], [4.587, 4.64, 11.755], [10.385, 7.108, 1.512]]}}, "run_times": ["melt and quench on the learned potential PET-MAD-S 1.6 (with VASP's single points, to correct its pressure), 6 runs (100 atoms): 4,669 to 4,781 s each on 4 vCPUs (AMD EPYC).", "r²SCAN+rVV10 relaxation in VASP, 6 runs (100 atoms): 673 to 1,951 s each on 16 vCPUs (AMD EPYC).", "r²SCAN response to a field in VASP (100 atoms): 4,956 s on 16 vCPUs (AMD EPYC).", "r²SCAN+rVV10 force constants in VASP (100 atoms): 656 s on 16 vCPUs (Intel Xeon).", "r²SCAN+rVV10 elastic constants in VASP, 6 runs (100 atoms): 1,015 to 3,693 s each on 16 vCPUs (AMD EPYC, Intel Xeon).", "HSE06 levels in VASP, 4 runs (100 atoms): 221 to 337 s each on 16 vCPUs (AMD EPYC, Intel Xeon).", "r²SCAN optical spectrum in VASP, 4 runs (100 atoms): 694 to 2,692 s each on 16 vCPUs (AMD EPYC).", "r²SCAN response to a field in VASP, with no result, 3 runs: 73 to 126 s each on 16 vCPUs (AMD EPYC, Intel Xeon)."]}